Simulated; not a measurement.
{"formula": "Sr4ZnGa", "space_group": "P-1", "property": "orbital make-up of the electronic states", "method": {"name": "r²SCAN, with Löwdin's projections of the states", "program": "our DFT code", "known_error": "In our tests on 61 crystals, our DFT code and VASP agreed within 0.05 eV on a centre and 1 point on a share nine times in ten, but another choice of orbitals often changes a share by 10 to 60% of itself, and typically moves a centre by 0.1 eV, or by 0.3 for an early metal's d and 0.7 for a metal's p."}, "notes": ["Our DFT code projects the states on free atoms' orbitals, made orthogonal by Löwdin's method, and our own script averages over energy, so counts and shares are approximate.", "A shell's centre is the mean energy of the middle 80% of its filled states, over all its element's atoms, and its marks are the means around their 10% and 90% points. Its count includes its share of the bonds, so a formally empty shell has one too.", "In our tests against measurement (in arXiv:1505.05245 and arXiv:2007.11150), r²SCAN put the d states of Zn and Cd 1.6 to 3.2 eV too high.", "Energies are from the Fermi level, and states are counted down to −17 eV. A shell may have gaps between its marks, so its centre is a mean and needn't be a level. Weight in a distant band can pull a mark far out, and the centre too.", "Densities of states are of both spins, and are converged to about 5%, except beside narrow peaks and in dips. Those at the Fermi level are averaged over about 0.1 eV, so beside a steep edge they take in its tail.", "The rest of the states lies in shells that aren't named, such as most elements' outer s, or in no orbital, as between the atoms. Most metals' empty p shells aren't projected on, so their neighbours' counts and shares take in part of that weight.", "The empty d shell of Sr is projected on for the shares, and not for the counts.", "The d shell of Sr is wide enough to take in part of the neighbours' states, so its weight at the Fermi level can be too high.", "The remaining notes are on the crystal's structure and ground state.", "r²SCAN can give a metal moments that are too large, or that the real one lacks, and can choose the wrong order."], "caution": "The crystal's structure or ground state is in some doubt; see the notes after the results.", "structure": {"cell": {"a": 7.172, "b": 8.595, "c": 8.659, "alpha": 111.07, "beta": 98.04, "gamma": 105}, "sites": [["Sr", "2i", 0.0122, 0.3466, 0.2634], ["Sr", "2i", 0.2012, 0.8771, 0.3292], ["Sr", "2i", 0.3708, 0.1511, 0.9558], ["Sr", "2i", 0.4113, 0.4092, 0.6686], ["Zn", "2i", 0.1794, 0.4942, 0.9931], ["Ga", "2i", 0.4077, 0.7868, 0.6496]], "relaxed_in": "r²SCAN", "starting_structure": "a calculated one from the Alexandria database"}, "values": {"filled_shells": {"Zn 3d": {"electrons_per_atom": 10.0, "centre_eV": -7.23, "lower_mark_eV": -7.5, "upper_mark_eV": -7.0}, "Ga 4s": {"electrons_per_atom": 1.7, "centre_eV": -5.66, "lower_mark_eV": -6.0, "upper_mark_eV": -3.4}, "Ga 4p": {"electrons_per_atom": 3.6, "centre_eV": -0.92, "lower_mark_eV": -2.0, "upper_mark_eV": -0.2}}, "states_at_the_fermi_level_per_eV_per_atom": 0.66, "mean_states_per_eV_per_atom_in_ranges_from_the_fermi_level": {"−1.5 to 0 eV": 0.69, "−0.3 to 0 eV": 0.67, "0 to 0.3 eV": 0.72, "0 to 1.5 eV": 0.94}, "shares_at_the_fermi_level_percent": {"Sr 4d": 56, "Ga 4p": 23, "the rest": 20}, "states_at_the_fermi_level_per_eV_per_atom_of_its_element": {"Sr 4d": 0.56, "Zn 3d": 0.004, "Ga 4s": 0.02, "Ga 4p": 0.91}}, "ground_state": {"method": "r²SCAN", "program": "our DFT code", "energy_above_hull_meV_per_atom": 41, "magnetic_order": "antiferromagnetic"}, "notes_on_the_results": {"notes": ["Within 1.5 eV of the Fermi level the density of states, per eV and atom and averaged over about 0.1 eV, is highest (1.18) at the upper end of that range. Within 1.5 eV of the Fermi level it is lowest (0.43) at −1.45 eV.", "The remaining notes are on the crystal's structure and ground state.", "The crystal's relaxation began in space group C2/c with 12 atoms in the primitive cell, and didn't keep that symmetry.", "Another structure of this formula, one from Alexandria in space group P4/mmm, lies 22 meV per atom below the crystal.", "Against the structure on which the magnetic orders were first compared, the lowest one's relaxation strains the crystal by up to 8.0% and shifts atoms by up to 0.50 Å."]}, "run_times": {"this_property": ["Our DFT code, r²SCAN single point with density of states, with its SCF unconverged, 2 runs (24 atoms, 4×4×4 k-mesh, 7×7×7 k-mesh for the density of states, spin-polarised): 5.1 to 5.7 min each on 16 vCPUs (AMD EPYC).", "Our DFT code, r²SCAN single point with density of states, 2 runs (24 atoms, 4×4×4 k-mesh, 7×7×7 k-mesh for the density of states, spin-polarised): 7.8 to 13 min each on 32 vCPUs (Intel Xeon).", "Together these used 14 vCPU-hours.", "Of these, the runs added for the analysis of the shells (methods run: r²SCAN) used 5.5 vCPU-hours.", "Of these, the runs added for the analysis of the Fermi level (methods run: r²SCAN) used 8.4 vCPU-hours.", "A calculation may also rest on runs that weren't added for it."]}}